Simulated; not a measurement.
{"formula": "CuScSnS3", "space_group": "Cmc2_1", "property": "Bader charges", "method": {"name": "r²SCAN, with Bader's analysis of the density", "program": "our DFT code", "known_error": "In our tests on over 100 crystals, our DFT code's and VASP's mean charges of an element differed by 0.01 e in the median, and by about 0.3 e at most, in perchlorates, where our DFT code's match a calculation with all the electrons."}, "notes": ["A Bader charge is not an oxidation state: in a salt it's usually smaller, and in an alloy it also counts how the atoms share the space.", "Our own script averages the atoms' charges, and gives any maximum of the density on a bond between two like atoms of a non-metal or metalloid to those atoms.", "The values leave out spin–orbit coupling.", "The remaining notes are on the crystal's structure and ground state.", "r²SCAN puts Cu's and Ag's filled d levels too high, so such a compound's gap is typically 0.6 to 1.1 eV too narrow, and can close."], "values": {"mean_charges_e": {"Cu": 0.47, "Sc": 1.84, "Sn": 1.14, "S": -1.15}, "mean_basin_volumes_Å3": {"Cu": 12.6, "Sc": 10.2, "Sn": 23.1, "S": 25.5}}, "structure": {"cell": {"a": 3.803, "b": 13.062, "c": 9.856}, "sites": [["Cu", "4a", 0, 0.0407, 0], ["Sc", "4a", 0, 0.496, 0.2575], ["Sn", "4a", 0, 0.2287, 0.4345], ["S", "4a", 0, 0.1232, 0.2066], ["S", "4a", 0, 0.1411, 0.812], ["S", "4a", 0, 0.4361, 0.0056]], "relaxed_in": "r²SCAN", "starting_structure": "a calculated one, made by putting other elements into a structure from the Materials Project or the Crystallography Open Database and relaxing it with the learned potential PET-OMat"}, "ground_state": {"method": "r²SCAN", "program": "our DFT code", "energy_above_hull_meV_per_atom": 31, "magnetic_order": "none"}, "run_times": {"this_property": ["Our DFT code, r²SCAN single point with Bader charges (12 atoms, 160 k-points): 20 s on 4 vCPUs (AMD EPYC)."]}}